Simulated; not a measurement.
{"series": "the O vacancy in a stack of SiO₂ on Si(001) (model 3), by its depth at interface 1, Si(001) under SiO₂", "what_changes": "its depth, and with it the local bonds and strain, and the potential of any built-in field, which in a glass is an accident of this small cell", "about": "These values are gathered from the members' own records, and the series may have further members that aren't given here. A pair of members is compared in the methods that have both. The methods disagree on it if two put it in opposite orders, each by more than any stated margin, and it's otherwise too close to tell if one is within that margin. Signs are counted likewise. A percentage is null where the mean size is within the margin. Agreement between methods doesn't show that they're right.", "quantities": [{"quantity": "the formation energy of charge 0, in eV, with atoms exchanged with their elements", "methods_and_checks": ["Plane-wave PAW DFT, with waves that fade out about a cutoff of 510 eV and end at 561, the one k-point (¼, ¼, ¼) and 0.01 eV of Gaussian smearing. The meta-GGA r²SCAN and the screened hybrid HSE06 each relaxed all the atoms, at a fixed lattice. Each cell is a periodic stack of 200 to 350 atoms or so, and a charge's images are corrected for in a model of layered dielectrics. Each charge has the lowest form that a search found near that site with the charge kept at the defect. Where a level lies outside the stack's gap, one of its charges is only metastable, and may lie several eV over a form that gives its carrier to the bands. A layer's band edges are calculated apart, in the same functional on a k-mesh, and lined up by the potential at its inner atoms. They are the bulk material's, and lack a thin layer's confinement, though a monolayer's are those of the lone sheet. A crystal's have r²SCAN's shift from spin–orbit coupling, which nothing else has, and a glass's lie in the tails of its bands. Against 10 measured levels of dangling bonds at Si and SiC under SiO₂, HSE06 was 0.58 eV off on average (28% of the gap). That failed our check, as it did no better between like cases than predicting no change. On Si its +1/0 levels were on average 0.31 eV too low (28%), and its 0/−1 levels 0.13 eV too high (12%). On SiC those of a C adatom over a second-layer C, which may not be the measured centre, were 2.01 eV too high (62%). Against 46 measured levels of main-group defects in bulk crystals, placed in the middle of such stacks' channels, HSE06 gave a value for 43, and was 0.13 eV off on average (7% of the gap). That missed our marks, but beat predicting no change between like cases. Against 24 measured levels of transition metals placed likewise, HSE06 was 0.18 eV off on average (13% of the gap). That passed our check. Against 9 measured levels in insulators, which are less surely assigned, HSE06 gave a value for 7, and was 0.54 eV off on average (8% of the insulator's calculated gap), mostly too low. That missed our marks, but beat predicting no change between like cases. Against 36 measured valence offsets at insulators, HSE06 was 0.73 eV off on average (36% of their size), mostly too low. That missed our marks, but beat predicting no change between like cases. HSE06's isotropic hyperfine couplings were a median of 22% from 9 measured ones. That missed our marks, but beat predicting no change between like cases. On SiO₂ on Si(001) (model 3): The disorder of so small a cell leaves a built-in field of about 0.5 V/nm in the film, in HSE06, which shifts its levels with depth."], "members": [{"member": "0.3 Å into the Si from interface 1, Si(001) under SiO₂ (at O208, which was bonded to two Si)", "HSE06": 4.97, "HISS": 5.38, "r²SCAN": 5.14}, {"member": "0.4 Å into the amorphous SiO₂ from interface 1, Si(001) under SiO₂ (at O203, which was bonded to two Si)", "HSE06": 4.86, "HISS": 5.27, "r²SCAN": 5.07}, {"member": "1.8 Å into the amorphous SiO₂ from interface 1, Si(001) under SiO₂ (at O200, which was bonded to two Si)", "note": "In charge 0 the atoms ended in different forms in HSE06 and r²SCAN, so part of their difference is one of structure.", "HSE06": 5.08, "HISS": 5.44, "r²SCAN": 5.32}, {"member": "2.7 Å into the amorphous SiO₂ from interface 1, Si(001) under SiO₂ (at O204, which was bonded to two Si)", "note": "A cell of twice the area moves HSE06's energy of charge +2 by +0.19 eV, so the values aren't converged to better than that.", "HSE06": 5.46, "HISS": 5.89, "r²SCAN": 5.62}, {"member": "4.2 Å into the amorphous SiO₂ from interface 1, Si(001) under SiO₂ (at O198, which was bonded to two Si)", "HSE06": 5.37, "HISS": 5.8, "r²SCAN": 5.52}, {"member": "5.6 Å into the amorphous SiO₂ from interface 1, Si(001) under SiO₂ (at O153, which was bonded to two Si)", "note": "In HSE06 these atoms have left their sites in the clean stack, by up to 1.8 Å: in charge +2, Si118, Si137, O152 and O188; in charge +1, Si137. The energies and levels of such a charge include that rearrangement. A cell of twice the area moves HSE06's energy of charge +1 by -0.34 eV, so the values aren't converged to better than that. In HSE06's charge +2 the atoms that have moved or rebonded reach nearly or right across the cell, so that form may need its own periodic images. A cell of twice the area gave no check of it.", "HSE06": 5.88, "HISS": 6.41, "r²SCAN": 5.99}], "agreement": {"margin": 0.05, "all methods": {"on_each_member's_sign": {"agree": 6, "disagree": 0}, "on_each_pair's_order": {"agree": 15, "disagree": 0}}, "HISS against HSE06": {"on_each_member's_sign": {"agree": 6, "disagree": 0}, "on_each_pair's_order": {"agree": 15, "disagree": 0}, "mean_difference": 0.428, "mean_absolute_difference_as_percent_of_the_mean_size": 8.1, "mean_absolute_difference_in_changes_between_members_as_percent_of_their_mean_size": 13.6}, "r²SCAN against HSE06": {"on_each_member's_sign": {"agree": 6, "disagree": 0}, "on_each_pair's_order": {"agree": 15, "disagree": 0}, "mean_difference": 0.173, "mean_absolute_difference_as_percent_of_the_mean_size": 3.3, "mean_absolute_difference_in_changes_between_members_as_percent_of_their_mean_size": 12.2}}}, {"quantity": "the level +2/+1, in eV over the valence edge of Si", "methods_and_checks": ["Plane-wave PAW DFT, with waves that fade out about a cutoff of 510 eV and end at 561, the one k-point (¼, ¼, ¼) and 0.01 eV of Gaussian smearing. The meta-GGA r²SCAN and the screened hybrid HSE06 each relaxed all the atoms, at a fixed lattice. Each cell is a periodic stack of 200 to 350 atoms or so, and a charge's images are corrected for in a model of layered dielectrics. Each charge has the lowest form that a search found near that site with the charge kept at the defect. Where a level lies outside the stack's gap, one of its charges is only metastable, and may lie several eV over a form that gives its carrier to the bands. A layer's band edges are calculated apart, in the same functional on a k-mesh, and lined up by the potential at its inner atoms. They are the bulk material's, and lack a thin layer's confinement, though a monolayer's are those of the lone sheet. A crystal's have r²SCAN's shift from spin–orbit coupling, which nothing else has, and a glass's lie in the tails of its bands. Against 10 measured levels of dangling bonds at Si and SiC under SiO₂, HSE06 was 0.58 eV off on average (28% of the gap). That failed our check, as it did no better between like cases than predicting no change. On Si its +1/0 levels were on average 0.31 eV too low (28%), and its 0/−1 levels 0.13 eV too high (12%). On SiC those of a C adatom over a second-layer C, which may not be the measured centre, were 2.01 eV too high (62%). Against 46 measured levels of main-group defects in bulk crystals, placed in the middle of such stacks' channels, HSE06 gave a value for 43, and was 0.13 eV off on average (7% of the gap). That missed our marks, but beat predicting no change between like cases. Against 24 measured levels of transition metals placed likewise, HSE06 was 0.18 eV off on average (13% of the gap). That passed our check. Against 9 measured levels in insulators, which are less surely assigned, HSE06 gave a value for 7, and was 0.54 eV off on average (8% of the insulator's calculated gap), mostly too low. That missed our marks, but beat predicting no change between like cases. Against 36 measured valence offsets at insulators, HSE06 was 0.73 eV off on average (36% of their size), mostly too low. That missed our marks, but beat predicting no change between like cases. HSE06's isotropic hyperfine couplings were a median of 22% from 9 measured ones. That missed our marks, but beat predicting no change between like cases. On SiO₂ on Si(001) (model 3): The disorder of so small a cell leaves a built-in field of about 0.5 V/nm in the film, in HSE06, which shifts its levels with depth."], "members": [{"member": "0.4 Å into the amorphous SiO₂ from interface 1, Si(001) under SiO₂ (at O203, which was bonded to two Si)", "note": "In HSE06 these two charges are never the lowest together.", "TASK": 0.06, "r²SCAN": 0.01}, {"member": "2.7 Å into the amorphous SiO₂ from interface 1, Si(001) under SiO₂ (at O204, which was bonded to two Si)", "note": "In HSE06 these two charges are never the lowest together. A cell of twice the area moves HSE06's energy of charge +2 by +0.19 eV, so the values aren't converged to better than that.", "HSE06": 0.04, "HISS": 0.08, "r²SCAN": -0.07}, {"member": "4.2 Å into the amorphous SiO₂ from interface 1, Si(001) under SiO₂ (at O198, which was bonded to two Si)", "note": "In HSE06 these two charges are never the lowest together.", "HSE06": -0.62, "HISS": -0.46, "TASK": -1.06, "r²SCAN": -0.95}, {"member": "5.6 Å into the amorphous SiO₂ from interface 1, Si(001) under SiO₂ (at O153, which was bonded to two Si)", "note": "In HSE06 these two charges are never the lowest together. In HSE06 these atoms have left their sites in the clean stack, by up to 1.8 Å: in charge +2, Si118, Si137, O152 and O188; in charge +1, Si137. The energies and levels of such a charge include that rearrangement. A cell of twice the area moves HSE06's energy of charge +1 by -0.34 eV, so the values aren't converged to better than that. In HSE06's charge +2 the atoms that have moved or rebonded reach nearly or right across the cell, so that form may need its own periodic images. A cell of twice the area gave no check of it.", "HSE06": 0.71, "HISS": 0.88, "TASK": 0.64}]}, {"quantity": "the level +2/0, in eV over the valence edge of Si", "methods_and_checks": ["Plane-wave PAW DFT, with waves that fade out about a cutoff of 510 eV and end at 561, the one k-point (¼, ¼, ¼) and 0.01 eV of Gaussian smearing. The meta-GGA r²SCAN and the screened hybrid HSE06 each relaxed all the atoms, at a fixed lattice. Each cell is a periodic stack of 200 to 350 atoms or so, and a charge's images are corrected for in a model of layered dielectrics. Each charge has the lowest form that a search found near that site with the charge kept at the defect. Where a level lies outside the stack's gap, one of its charges is only metastable, and may lie several eV over a form that gives its carrier to the bands. A layer's band edges are calculated apart, in the same functional on a k-mesh, and lined up by the potential at its inner atoms. They are the bulk material's, and lack a thin layer's confinement, though a monolayer's are those of the lone sheet. A crystal's have r²SCAN's shift from spin–orbit coupling, which nothing else has, and a glass's lie in the tails of its bands. Against 10 measured levels of dangling bonds at Si and SiC under SiO₂, HSE06 was 0.58 eV off on average (28% of the gap). That failed our check, as it did no better between like cases than predicting no change. On Si its +1/0 levels were on average 0.31 eV too low (28%), and its 0/−1 levels 0.13 eV too high (12%). On SiC those of a C adatom over a second-layer C, which may not be the measured centre, were 2.01 eV too high (62%). Against 46 measured levels of main-group defects in bulk crystals, placed in the middle of such stacks' channels, HSE06 gave a value for 43, and was 0.13 eV off on average (7% of the gap). That missed our marks, but beat predicting no change between like cases. Against 24 measured levels of transition metals placed likewise, HSE06 was 0.18 eV off on average (13% of the gap). That passed our check. Against 9 measured levels in insulators, which are less surely assigned, HSE06 gave a value for 7, and was 0.54 eV off on average (8% of the insulator's calculated gap), mostly too low. That missed our marks, but beat predicting no change between like cases. Against 36 measured valence offsets at insulators, HSE06 was 0.73 eV off on average (36% of their size), mostly too low. That missed our marks, but beat predicting no change between like cases. HSE06's isotropic hyperfine couplings were a median of 22% from 9 measured ones. That missed our marks, but beat predicting no change between like cases. On SiO₂ on Si(001) (model 3): The disorder of so small a cell leaves a built-in field of about 0.5 V/nm in the film, in HSE06, which shifts its levels with depth."], "members": [{"member": "0.4 Å into the amorphous SiO₂ from interface 1, Si(001) under SiO₂ (at O203, which was bonded to two Si)", "HSE06": -1.14, "HISS": -0.99, "TASK": -1.5, "r²SCAN": -1.34}, {"member": "2.7 Å into the amorphous SiO₂ from interface 1, Si(001) under SiO₂ (at O204, which was bonded to two Si)", "note": "A cell of twice the area moves HSE06's energy of charge +2 by +0.19 eV, so the values aren't converged to better than that.", "HSE06": -1.59, "HISS": -1.54, "TASK": -1.96}, {"member": "4.2 Å into the amorphous SiO₂ from interface 1, Si(001) under SiO₂ (at O198, which was bonded to two Si)", "HSE06": -1.7, "HISS": -1.52, "TASK": -2.03, "r²SCAN": -1.97}, {"member": "5.6 Å into the amorphous SiO₂ from interface 1, Si(001) under SiO₂ (at O153, which was bonded to two Si)", "note": "In HSE06 these atoms have left their sites in the clean stack, by up to 1.8 Å: in charge +2, Si118, Si137, O152 and O188; in charge +1, Si137. The energies and levels of such a charge include that rearrangement. A cell of twice the area moves HSE06's energy of charge +1 by -0.34 eV, so the values aren't converged to better than that. In HSE06's charge +2 the atoms that have moved or rebonded reach nearly or right across the cell, so that form may need its own periodic images. A cell of twice the area gave no check of it.", "HSE06": -0.51, "HISS": -0.24, "TASK": -1.06, "r²SCAN": -0.81}]}, {"quantity": "the level +1/0, in eV over the valence edge of Si", "methods_and_checks": ["Plane-wave PAW DFT, with waves that fade out about a cutoff of 510 eV and end at 561, the one k-point (¼, ¼, ¼) and 0.01 eV of Gaussian smearing. The meta-GGA r²SCAN and the screened hybrid HSE06 each relaxed all the atoms, at a fixed lattice. Each cell is a periodic stack of 200 to 350 atoms or so, and a charge's images are corrected for in a model of layered dielectrics. Each charge has the lowest form that a search found near that site with the charge kept at the defect. Where a level lies outside the stack's gap, one of its charges is only metastable, and may lie several eV over a form that gives its carrier to the bands. A layer's band edges are calculated apart, in the same functional on a k-mesh, and lined up by the potential at its inner atoms. They are the bulk material's, and lack a thin layer's confinement, though a monolayer's are those of the lone sheet. A crystal's have r²SCAN's shift from spin–orbit coupling, which nothing else has, and a glass's lie in the tails of its bands. Against 10 measured levels of dangling bonds at Si and SiC under SiO₂, HSE06 was 0.58 eV off on average (28% of the gap). That failed our check, as it did no better between like cases than predicting no change. On Si its +1/0 levels were on average 0.31 eV too low (28%), and its 0/−1 levels 0.13 eV too high (12%). On SiC those of a C adatom over a second-layer C, which may not be the measured centre, were 2.01 eV too high (62%). Against 46 measured levels of main-group defects in bulk crystals, placed in the middle of such stacks' channels, HSE06 gave a value for 43, and was 0.13 eV off on average (7% of the gap). That missed our marks, but beat predicting no change between like cases. Against 24 measured levels of transition metals placed likewise, HSE06 was 0.18 eV off on average (13% of the gap). That passed our check. Against 9 measured levels in insulators, which are less surely assigned, HSE06 gave a value for 7, and was 0.54 eV off on average (8% of the insulator's calculated gap), mostly too low. That missed our marks, but beat predicting no change between like cases. Against 36 measured valence offsets at insulators, HSE06 was 0.73 eV off on average (36% of their size), mostly too low. That missed our marks, but beat predicting no change between like cases. HSE06's isotropic hyperfine couplings were a median of 22% from 9 measured ones. That missed our marks, but beat predicting no change between like cases. On SiO₂ on Si(001) (model 3): The disorder of so small a cell leaves a built-in field of about 0.5 V/nm in the film, in HSE06, which shifts its levels with depth."], "members": [{"member": "0.4 Å into the amorphous SiO₂ from interface 1, Si(001) under SiO₂ (at O203, which was bonded to two Si)", "note": "In HSE06 these two charges are never the lowest together."}, {"member": "2.7 Å into the amorphous SiO₂ from interface 1, Si(001) under SiO₂ (at O204, which was bonded to two Si)", "note": "In HSE06 these two charges are never the lowest together. A cell of twice the area moves HSE06's energy of charge +2 by +0.19 eV, so the values aren't converged to better than that.", "HSE06": -3.21, "HISS": -3.16, "TASK": -3.76, "r²SCAN": -3.47}, {"member": "4.2 Å into the amorphous SiO₂ from interface 1, Si(001) under SiO₂ (at O198, which was bonded to two Si)", "note": "In HSE06 these two charges are never the lowest together.", "HSE06": -2.77, "HISS": -2.59, "TASK": -3.01, "r²SCAN": -2.99}, {"member": "5.6 Å into the amorphous SiO₂ from interface 1, Si(001) under SiO₂ (at O153, which was bonded to two Si)", "note": "In HSE06 these two charges are never the lowest together. In HSE06 these atoms have left their sites in the clean stack, by up to 1.8 Å: in charge +2, Si118, Si137, O152 and O188; in charge +1, Si137. The energies and levels of such a charge include that rearrangement. A cell of twice the area moves HSE06's energy of charge +1 by -0.34 eV, so the values aren't converged to better than that. In HSE06's charge +2 the atoms that have moved or rebonded reach nearly or right across the cell, so that form may need its own periodic images. A cell of twice the area gave no check of it.", "HSE06": -1.73, "HISS": -1.35, "TASK": -2.76, "r²SCAN": -2.01}]}, {"quantity": "the formation energy of charge +2, in eV, with atoms exchanged with their elements and the Fermi level at the valence edge of Si", "methods_and_checks": ["Plane-wave PAW DFT, with waves that fade out about a cutoff of 510 eV and end at 561, the one k-point (¼, ¼, ¼) and 0.01 eV of Gaussian smearing. The meta-GGA r²SCAN and the screened hybrid HSE06 each relaxed all the atoms, at a fixed lattice. Each cell is a periodic stack of 200 to 350 atoms or so, and a charge's images are corrected for in a model of layered dielectrics. Each charge has the lowest form that a search found near that site with the charge kept at the defect. Where a level lies outside the stack's gap, one of its charges is only metastable, and may lie several eV over a form that gives its carrier to the bands. A layer's band edges are calculated apart, in the same functional on a k-mesh, and lined up by the potential at its inner atoms. They are the bulk material's, and lack a thin layer's confinement, though a monolayer's are those of the lone sheet. A crystal's have r²SCAN's shift from spin–orbit coupling, which nothing else has, and a glass's lie in the tails of its bands. Against 10 measured levels of dangling bonds at Si and SiC under SiO₂, HSE06 was 0.58 eV off on average (28% of the gap). That failed our check, as it did no better between like cases than predicting no change. On Si its +1/0 levels were on average 0.31 eV too low (28%), and its 0/−1 levels 0.13 eV too high (12%). On SiC those of a C adatom over a second-layer C, which may not be the measured centre, were 2.01 eV too high (62%). Against 46 measured levels of main-group defects in bulk crystals, placed in the middle of such stacks' channels, HSE06 gave a value for 43, and was 0.13 eV off on average (7% of the gap). That missed our marks, but beat predicting no change between like cases. Against 24 measured levels of transition metals placed likewise, HSE06 was 0.18 eV off on average (13% of the gap). That passed our check. Against 9 measured levels in insulators, which are less surely assigned, HSE06 gave a value for 7, and was 0.54 eV off on average (8% of the insulator's calculated gap), mostly too low. That missed our marks, but beat predicting no change between like cases. Against 36 measured valence offsets at insulators, HSE06 was 0.73 eV off on average (36% of their size), mostly too low. That missed our marks, but beat predicting no change between like cases. HSE06's isotropic hyperfine couplings were a median of 22% from 9 measured ones. That missed our marks, but beat predicting no change between like cases. On SiO₂ on Si(001) (model 3): The disorder of so small a cell leaves a built-in field of about 0.5 V/nm in the film, in HSE06, which shifts its levels with depth."], "members": [{"member": "0.4 Å into the amorphous SiO₂ from interface 1, Si(001) under SiO₂ (at O203, which was bonded to two Si)", "HSE06": 7.14, "HISS": 7.25, "r²SCAN": 7.75}, {"member": "2.7 Å into the amorphous SiO₂ from interface 1, Si(001) under SiO₂ (at O204, which was bonded to two Si)", "note": "A cell of twice the area moves HSE06's energy of charge +2 by +0.19 eV, so the values aren't converged to better than that.", "HSE06": 8.64, "HISS": 8.97, "r²SCAN": 9.15}, {"member": "4.2 Å into the amorphous SiO₂ from interface 1, Si(001) under SiO₂ (at O198, which was bonded to two Si)", "HSE06": 8.76, "HISS": 8.84, "r²SCAN": 9.45}, {"member": "5.6 Å into the amorphous SiO₂ from interface 1, Si(001) under SiO₂ (at O153, which was bonded to two Si)", "note": "In HSE06 these atoms have left their sites in the clean stack, by up to 1.8 Å: in charge +2, Si118, Si137, O152 and O188; in charge +1, Si137. The energies and levels of such a charge include that rearrangement. A cell of twice the area moves HSE06's energy of charge +1 by -0.34 eV, so the values aren't converged to better than that. In HSE06's charge +2 the atoms that have moved or rebonded reach nearly or right across the cell, so that form may need its own periodic images. A cell of twice the area gave no check of it.", "HSE06": 6.9, "HISS": 6.89, "r²SCAN": 7.62}], "agreement": {"margin": 0.05, "all methods": {"on_each_member's_sign": {"agree": 4, "disagree": 0}, "on_each_pair's_order": {"agree": 5, "disagree": 1}}, "HISS against HSE06": {"on_each_member's_sign": {"agree": 4, "disagree": 0}, "on_each_pair's_order": {"agree": 5, "disagree": 1}, "mean_difference": 0.127, "mean_absolute_difference_as_percent_of_the_mean_size": 1.7, "mean_absolute_difference_in_changes_between_members_as_percent_of_their_mean_size": 14.8}, "r²SCAN against HSE06": {"on_each_member's_sign": {"agree": 4, "disagree": 0}, "on_each_pair's_order": {"agree": 6, "disagree": 0}, "mean_difference": 0.632, "mean_absolute_difference_as_percent_of_the_mean_size": 8.0, "mean_absolute_difference_in_changes_between_members_as_percent_of_their_mean_size": 10.0}}}, {"quantity": "the formation energy of charge +1, in eV, with atoms exchanged with their elements and the Fermi level at the valence edge of Si", "methods_and_checks": ["Plane-wave PAW DFT, with waves that fade out about a cutoff of 510 eV and end at 561, the one k-point (¼, ¼, ¼) and 0.01 eV of Gaussian smearing. The meta-GGA r²SCAN and the screened hybrid HSE06 each relaxed all the atoms, at a fixed lattice. Each cell is a periodic stack of 200 to 350 atoms or so, and a charge's images are corrected for in a model of layered dielectrics. Each charge has the lowest form that a search found near that site with the charge kept at the defect. Where a level lies outside the stack's gap, one of its charges is only metastable, and may lie several eV over a form that gives its carrier to the bands. A layer's band edges are calculated apart, in the same functional on a k-mesh, and lined up by the potential at its inner atoms. They are the bulk material's, and lack a thin layer's confinement, though a monolayer's are those of the lone sheet. A crystal's have r²SCAN's shift from spin–orbit coupling, which nothing else has, and a glass's lie in the tails of its bands. Against 10 measured levels of dangling bonds at Si and SiC under SiO₂, HSE06 was 0.58 eV off on average (28% of the gap). That failed our check, as it did no better between like cases than predicting no change. On Si its +1/0 levels were on average 0.31 eV too low (28%), and its 0/−1 levels 0.13 eV too high (12%). On SiC those of a C adatom over a second-layer C, which may not be the measured centre, were 2.01 eV too high (62%). Against 46 measured levels of main-group defects in bulk crystals, placed in the middle of such stacks' channels, HSE06 gave a value for 43, and was 0.13 eV off on average (7% of the gap). That missed our marks, but beat predicting no change between like cases. Against 24 measured levels of transition metals placed likewise, HSE06 was 0.18 eV off on average (13% of the gap). That passed our check. Against 9 measured levels in insulators, which are less surely assigned, HSE06 gave a value for 7, and was 0.54 eV off on average (8% of the insulator's calculated gap), mostly too low. That missed our marks, but beat predicting no change between like cases. Against 36 measured valence offsets at insulators, HSE06 was 0.73 eV off on average (36% of their size), mostly too low. That missed our marks, but beat predicting no change between like cases. HSE06's isotropic hyperfine couplings were a median of 22% from 9 measured ones. That missed our marks, but beat predicting no change between like cases. On SiO₂ on Si(001) (model 3): The disorder of so small a cell leaves a built-in field of about 0.5 V/nm in the film, in HSE06, which shifts its levels with depth."], "members": [{"member": "0.4 Å into the amorphous SiO₂ from interface 1, Si(001) under SiO₂ (at O203, which was bonded to two Si)", "HSE06": 7.41, "HISS": 7.63, "r²SCAN": 7.75}, {"member": "2.7 Å into the amorphous SiO₂ from interface 1, Si(001) under SiO₂ (at O204, which was bonded to two Si)", "note": "A cell of twice the area moves HSE06's energy of charge +2 by +0.19 eV, so the values aren't converged to better than that.", "HSE06": 8.67, "HISS": 9.05, "r²SCAN": 9.08}, {"member": "4.2 Å into the amorphous SiO₂ from interface 1, Si(001) under SiO₂ (at O198, which was bonded to two Si)", "HSE06": 8.13, "HISS": 8.38, "r²SCAN": 8.5}, {"member": "5.6 Å into the amorphous SiO₂ from interface 1, Si(001) under SiO₂ (at O153, which was bonded to two Si)", "note": "In HSE06 these atoms have left their sites in the clean stack, by up to 1.8 Å: in charge +2, Si118, Si137, O152 and O188; in charge +1, Si137. The energies and levels of such a charge include that rearrangement. A cell of twice the area moves HSE06's energy of charge +1 by -0.34 eV, so the values aren't converged to better than that. In HSE06's charge +2 the atoms that have moved or rebonded reach nearly or right across the cell, so that form may need its own periodic images. A cell of twice the area gave no check of it.", "HSE06": 7.62, "HISS": 7.77, "r²SCAN": 7.99}], "agreement": {"margin": 0.05, "all methods": {"on_each_member's_sign": {"agree": 4, "disagree": 0}, "on_each_pair's_order": {"agree": 6, "disagree": 0}}, "HISS against HSE06": {"on_each_member's_sign": {"agree": 4, "disagree": 0}, "on_each_pair's_order": {"agree": 6, "disagree": 0}, "mean_difference": 0.25, "mean_absolute_difference_as_percent_of_the_mean_size": 3.1, "mean_absolute_difference_in_changes_between_members_as_percent_of_their_mean_size": 16.8}, "r²SCAN against HSE06": {"on_each_member's_sign": {"agree": 4, "disagree": 0}, "on_each_pair's_order": {"agree": 6, "disagree": 0}, "mean_difference": 0.372, "mean_absolute_difference_as_percent_of_the_mean_size": 4.7, "mean_absolute_difference_in_changes_between_members_as_percent_of_their_mean_size": 4.9}}}]}